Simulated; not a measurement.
{"formula": "Zn4Si2O7(OH)2", "space_group": "Cm", "property": "relaxed structure and formation energy", "method": {"name": "r²SCAN", "program": "dft", "known_error": "On oxides and halides in our tests, it missed measured formation enthalpies by 0.07 eV per atom and volumes by 1% on average. Its competing phases and elements may have used any of our builds. Put on one zero, their energies agreed within 0.13 meV per atom in nine of ten, but about one magnetic run in fifty ended in another state."}, "notes": ["The hull is built from a list of measured and predicted phases of these elements, in the same method. Most of those were relaxed by a learned potential and then loosely by DFT, which in a few left the potential's cell as it was.", "A label such as Zn1 counts that element's sites, in the structure's order.", "Our list of phases has no other structure of this formula, so none was compared.", "The relaxed crystal is itself among the listed phases, one from the Materials Project.", "The gap in r²SCAN is typically 20 to 30% too narrow, by our tests."], "structure": {"cell": {"a": 9.62, "b": 10.866, "c": 5.086, "beta": 122.14}, "sites": [["Zn", "4b", 0, 0.1571, 0], ["Zn", "4b", 0.0781, 0.3427, 0.5786], ["H", "2a", 0.223, 0, 0.2038], ["H", "2a", 0.4376, 0, 0.1827], ["Si", "4b", 0.2877, 0.3567, 0.2787], ["O", "2a", 0.1045, 0, 0.0649], ["O", "2a", 0.4662, 0, 0.3955], ["O", "2a", 0.7923, 0, 0.1896], ["O", "4b", 0.1183, 0.3012, 0.986], ["O", "4b", 0.2884, 0.3415, 0.5964], ["O", "4b", 0.4475, 0.292, 0.3087]], "relaxed_in": "r²SCAN", "before_relaxation": {"source": "a calculated one from the Materials Project", "space_group": "Cm", "cell": {"a": 9.735, "b": 11.01, "c": 5.2, "beta": 122.03}, "sites": [["Zn", "4b", 0, 0.1566, 0], ["Zn", "4b", 0.0815, 0.3392, 0.5887], ["H", "2a", 0.2221, 0, 0.195], ["H", "2a", 0.4605, 0, 0.2082], ["Si", "4b", 0.2896, 0.3568, 0.2832], ["O", "2a", 0.1039, 0, 0.0565], ["O", "2a", 0.4753, 0, 0.4098], ["O", "2a", 0.7878, 0, 0.1925], ["O", "4b", 0.1227, 0.2993, 0.9938], ["O", "4b", 0.2906, 0.3398, 0.597], ["O", "4b", 0.4508, 0.2951, 0.3131]]}}, "values": {"formation_energy_eV_per_atom": -2.03, "energy_above_hull_meV_per_atom": 18, "cohesive_energy_eV_per_atom": 4.7, "band_gap_eV": 3.77, "gap_is_direct": false, "least_direct_gap_eV": 3.89, "density_g_per_cm3": 3.42, "volume_Å3_per_atom": 13.24, "magnetic_order": "none", "dimensions_of_bonding": 3, "is_polar": true, "nearest_neighbours_Å": {"H–O": 0.96, "Si–O": 1.62, "Zn–O": 1.92}, "neighbours": {"Zn1 and Zn2": "4 O at 1.92 to 1.98 Å [ZnO₄ tetrahedron, angles 102 to 117°]", "H1": "1 O at 0.97 Å, facing 1 O at 2.00 Å (O–H···O 166°)", "H2": "1 O at 0.96 Å", "Si": "4 O (2 at 1.62 and 2 at 1.63 Å) [SiO₄ tetrahedron, angles 105 to 113°]", "O1 and O2": "1 H at 0.96 to 0.97 Å and 2 Zn at 1.92 to 1.97 Å (Zn–O–Zn 120 to 126°)", "O3": "2 Si at 1.63 Å (146° apart)", "O4, O5 and O6": "1 Si at 1.62 to 1.63 Å and 2 Zn at 1.94 to 1.98 Å"}, "shortest_distances_of_other_pairs_Å": {"Zn–Si": 3.02, "Si–Si": 3.12, "Zn–Zn": 3.31}, "lowest_mixture_of_other_formulas": [{"formula": "Zn2SiO4", "space_group": "R-3", "share_of_atoms": 0.824, "formation_energy_eV_per_atom": -2.263, "structure_is_from": "the Materials Project"}, {"formula": "H2O", "space_group": "Cmc2_1", "share_of_atoms": 0.176, "formation_energy_eV_per_atom": -1.045, "structure_is_from": "the Materials Project"}], "energy_above_that_mixture_meV_per_atom": 18}, "notes_on_the_results": {"notes": ["DFT reaches this structure both by itself and after a learned potential has taken the relaxation's first steps. No distortion of lower symmetry was looked for, except any that an order of spins or orbitals brings, so the crystal may be unstable against one.", "Through its 4 O, each Zn shares corners with 4 Zn (Zn–O–Zn 116 to 126°) and 3 Si. Through its 4 O, Si shares corners with 6 Zn and 1 Si (Si–O–Si 146°).", "The formation energy is relative to hcp Zn, H₂ molecules, diamond Si and O₂ molecules.", "No moments survive from a start with parallel spins.", "The band gap is indirect, from a point near k = (0.24, 1, −0.35) to Γ. The least direct gap lies at Γ. Here k is in the reciprocal axes of the conventional cell."]}, "run_times": {"relaxation_and_ground_state": ["The learned potential PET-MAD, first guess at the structure, which DFT may not use (17 atoms): 17 s on 4 vCPUs (Intel Xeon).", "r²SCAN single point, 3 runs (17 atoms): from 15 s (45 k-points, spin-polarised) to 27 s (200 k-points) on 4 vCPUs, summing to 59 s.", "r²SCAN relaxation, 2 runs (17 atoms, 6 steps): 13 s (45 k-points) and 15 s (24 k-points) on 4 vCPUs.", "r²SCAN single point with band energies, 2 runs (17 atoms, 45 k-points): 10 s (bands at 16 k-points) and 22 s (bands at 85 k-points) on 4 vCPUs.", "Together these used 9.1 vCPU-minutes."]}}